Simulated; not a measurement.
{"formula": "Ca3MgSn2", "space_group": "Ibam", "property": "spin–orbit splittings at the band edges", "method": {"name": "r²SCAN with spin–orbit coupling", "program": "dft", "known_error": "In our tests on 11 semiconductors with no atom heavier than tellurium, r²SCAN's split-off energies were typically 5% under the measured ones (in Carrier and Wei, arXiv:cond-mat/0403409), while its gaps are usually too narrow, and its spin splittings have had only one test against measurement (Sakano et al., arXiv:1205.3005)."}, "notes": ["The bands, and so the gap, were made self-consistent with spin–orbit coupling, with no atom moved.", "The crystal has an inversion, which with time reversal keeps every level twofold, so no band's spins are split.", "Coordinates of k are in the reciprocal axes of the conventional cell."], "caution": "The crystal's structure or ground state is in some doubt; see the notes after the results.", "structure": {"cell": {"a": 6.885, "b": 15.825, "c": 6.721}, "sites": [["Ca", "4a", 0, 0, 0.25], ["Ca", "8j", 0.2206, 0.3229, 0], ["Mg", "4b", 0.5, 0, 0.25], ["Sn", "8j", 0.24, 0.6217, 0]], "relaxed_in": "r²SCAN", "starting_structure": "a calculated one from the Alexandria database"}, "values": {"r²SCAN_gap_without_the_coupling_eV": 0.46, "r²SCAN_gap_with_the_coupling_eV": 0.41, "valence_top_at": "Γ", "conduction_bottom_at": "near k = (0, 0.99, 0.14)", "valence_spin_splitting_meV": 0, "valence_spin_splitting_coefficient_α_eV_Å": 0, "conduction_spin_splitting_meV": 0, "conduction_spin_splitting_coefficient_α_eV_Å": 0}, "ground_state": {"method": "r²SCAN", "program": "dft", "energy_above_hull_meV_per_atom": 74, "magnetic_order": "none"}, "notes_on_the_results": {"notes": ["Without the coupling, neither edge is a threefold level that lies clear of the other bands, so no split-off energy is given.", "The remaining notes are on the crystal's structure and ground state.", "In r²SCAN, a gap as narrow as this crystal's is often half the real one, or less."]}, "run_times": {"this_property": ["r²SCAN+SOC single point with band energies (12 atoms, 48 k-points, with a search for the band edges over many further k-points): 25 s on 16 vCPUs (AMD EPYC)."]}}